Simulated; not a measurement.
{"formula": "Y8Mg", "space_group": "Fmmm", "property": "magnetic ground state among collinear orders", "method": {"name": "r²SCAN", "program": "dft", "known_error": "On metals with no moment on V to Ni or in an f shell in our tests, it told rightly whether a magnet has a net moment or is an antiferromagnet in 4 of 7, gave moments to 7 of 18 that have no magnetic order, and made weak magnets' moments several times too large. Its competing phases and elements may have used any of our builds. Put on one zero, their energies agreed within 0.13 meV per atom in nine of ten, but about one magnetic run in fifty ended in another state."}, "notes": ["The moments are spins alone, and a site's is that within a sphere whose radius is about 0.4 of its atom's shortest bond.", "A label such as Y2 counts that element's sites, in the structure's order.", "The polarisation is averaged over about 0.1 eV.", "r²SCAN can give a metal moments that are too large, or that the real one lacks, and can choose the wrong order."], "caution": "Some of these results are doubtful; see the notes after them.", "structure": {"cell": {"a": 5.146, "b": 14.624, "c": 15.595}, "sites": [["Y", "8h", 0, 0.3335, 0], ["Y", "8i", 0, 0, 0.3313], ["Y", "16m", 0, 0.1682, 0.165], ["Mg", "4a", 0, 0, 0]], "relaxed_in": "r²SCAN", "starting_structure": "a calculated one from the Alexandria database"}, "values": {"magnetic_order": "ferrimagnetic", "kind_of_order_is_decided_in_this_method": true, "net_moment_μB_per_formula_unit": 0.01, "magnetisation_T": 0.0, "site_moments_μB": {"Y2": 0.54, "Y1": -0.16, "Y3": -0.19, "Mg": 0.05}, "spin_polarisation_at_fermi_level_percent": 25, "list_of_orders": [{"order": "spins opposed in half of the Y–Y pairs at 3.60 Å, half at 3.63 Å, none at 5.08 Å and all at 5.10 Å (0.2 to 0.5 μB on only 3/4 of the Y)", "energy_meV_per_magnetic_atom": -68}, {"order": "spins opposed in half of the Y–Y pairs at 3.57 Å, half at 3.60 Å, 2/9 at 3.63 Å, all at 5.08 Å and none at 5.10 Å (0.3 μB on only 3/4 of the Y)", "energy_meV_per_magnetic_atom": -45}, {"order": "spins opposed in none of the Y–Y pairs at 3.60 Å, none at 3.63 Å and half at 5.08 Å (0.5 μB on only half of the Y)", "energy_meV_per_magnetic_atom": -39}, {"order": "parallel spins (0.2 to 0.5 μB on only 3/4 of the Y)", "energy_meV_per_magnetic_atom": -36}, {"order": "spins opposed in all of the Y–Y pairs at 3.57 Å, none at 3.63 Å and none at 5.08 Å (0.4 μB on only half of the Y)", "energy_meV_per_magnetic_atom": -34}, {"order": "parallel spins (0.5 μB on Y)", "energy_meV_per_magnetic_atom": 0}]}, "ground_state": {"method": "r²SCAN", "program": "dft", "energy_above_hull_meV_per_atom": 75}, "notes_on_the_results": {"notes": ["By their coarse meshes of k-points, the list's energies can be several meV off.", "The crystal's relaxation began in space group I4/mmm with 9 atoms in the primitive cell, and didn't keep that symmetry.", "The sites' moments are largely cancelled by an opposed spin that is spread over the other atoms and between them.", "This is the lowest state found from 33 collinear starts. The list's distances and energies, per magnetic atom, are from rougher runs with fewer k-points, on the structure relaxed from parallel spins. The order that ends lowest has all at 3.57 Å, 1/3 at 3.60 Å, 2/7 at 3.63 Å, none at 5.08 Å and half at 5.10 Å opposed. With the two compared states relaxed and with the full k-points, this state lies 103 meV per magnetic atom below the state that is the list's zero. The list leaves out further states, from −34 up. The atoms that count as magnetic here are 1/4 of the Y."]}}